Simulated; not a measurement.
{"formula": "V2Rh3Pd3", "space_group": "Pmmm", "property": "magnetocrystalline anisotropy and orbital moments", "method": {"name": "r²SCAN with spin–orbit coupling, in the projected form, by second variation, summed by tetrahedra", "program": "dft", "known_error": "On 20 ferromagnetic metals in our tests, given their measured structures and orders, it had the measured easy direction for 16 and the anisotropy constant within a factor of two for 10, but another order can reverse its sign. r²SCAN has no unique form for spins that can tilt. On 60 random magnets with small cells, in the DFT code but with smearing, older PAW data and coarser k-meshes, the spin–orbit part in its multicollinear form, which we trust less, differed from the projected form's by a median of 21%, and had the other sign for 6. In the projected form, second variation came within 10% of self-consistent runs for 56 of the 58 of those that had both."}, "notes": ["The anisotropy is for 0 K, and includes the dipolar energy. We haven't tested the orbital moments against measurements.", "The remaining notes are on the crystal's structure and ground state.", "r²SCAN can give a metal moments that are too large, or that the real one lacks, and can choose the wrong order."], "values": {"anisotropy_constant_MJ_per_m3": 0.2, "anisotropy_energy_meV_per_magnetic_atom": 0.046, "easy_axis": "c", "hard_axis": "b", "direction_is_clear_of_the_k_point_error": true, "orbital_moments_μB": {"spins along c": {"V": -0.012, "Rh1": 0.039, "Rh2": 0.051, "Rh3": 0.043, "Pd1": 0.018, "Pd2": 0.017}, "spins along a": {"V": -0.016, "Rh1": 0.048, "Rh2": 0.05, "Rh3": 0.048, "Pd1": 0.02, "Pd2": 0.017}}}, "structure": {"cell": {"a": 3.827, "b": 3.895, "c": 7.508}, "sites": [["V", "2q", 0, 0, 0.2446], ["Rh", "1b", 0.5, 0, 0], ["Rh", "1d", 0.5, 0, 0.5], ["Rh", "1e", 0, 0.5, 0], ["Pd", "1g", 0, 0.5, 0.5], ["Pd", "2t", 0.5, 0.5, 0.2484]], "relaxed_in": "r²SCAN", "starting_structure": "a calculated one from the Alexandria database"}, "ground_state": {"method": "r²SCAN", "program": "dft", "energy_above_hull_meV_per_atom": 76, "magnetic_order": "ferrimagnetic", "kind_of_order_is_decided_in_this_method": false}, "notes_on_the_results": {"notes": ["In the calculated order, spins are opposed in all of the Rh3–V pairs at 2.68 Å and in none of the V–V pairs at 3.67 Å. An element's sites are numbered as they come in the structure. The real crystal's pattern can be another.", "Spin–orbit coupling is added to the collinear state by second variation. In r²SCAN the spin moments within atomic spheres are V 1.15, Rh1 −0.57, Rh2 −0.59, Rh3 −0.61, Pd1 −0.20, Pd2 −0.21 μB. The magnetic atoms are taken to be those of V and Rh3.", "The easiest direction is c. Spins along a cost 0.046 meV per magnetic atom more, and along b, the hardest, 0.078. The barrier between the first two is K = 0.197 MJ/m³, to within about 0.045 from the k-points and how they are summed.", "In meV per magnetic atom, the energy along a less that along c is made of +0.0390 from spin–orbit coupling in second variation with smearing, +0.0096 from removing the smearing and −0.0026 from the dipolar fields between the atoms (without a sample's shape). Half the change in each element's spin–orbit energy is V +0.0035, Rh +0.0178, Pd +0.0129. That splits what two elements cause together equally between them, and would add up to the first part if second order were exact.", "Orbital moments are means over a site's atoms, projected on orthogonalised (Löwdin) atomic orbitals, in second variation, and positive where parallel to the atom's spin.", "The dipolar part is summed over the spin density of the run without spin–orbit coupling. It leaves out each atom's field on itself, taking an atom to be all the points that lie nearest to it.", "In its projected form, r²SCAN sees the spin density only along the direction that is being tested, so a tilt of the spins away from that direction has no exchange field.", "The finest k-mesh has 3,920 points. The directions' energies are summed on it by tetrahedra, which have no smearing but converge more slowly with the k-mesh. The density, the spin and orbital moments and the elements' shares have a Gaussian smearing of 0.1 eV. The PAW data and the cutoff, of 495 eV, are the defaults of the DFT code."]}, "run_times": {"this_property": ["r²SCAN single point (8 atoms, 490 k-points, spin-polarised): 59 s on 4 vCPUs (Intel Xeon).", "NumPy and SciPy, dipolar sum over the spin density: 6 s on 4 vCPUs (Intel Xeon).", "r²SCAN single point with force-theorem magnetic anisotropy, continued from the converged state (8 atoms, 490 k-points, 3,920-point k-mesh for the non-self-consistent bands, spin-polarised): 8.1 min on 4 vCPUs (Intel Xeon).", "Together these used 37 vCPU-minutes."]}}